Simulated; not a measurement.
{"formula": "CeRhAs", "space_group": "Pnma", "property": "the elastic constants, and the bulk, shear and Young's moduli", "method": {"name": "small strains, starting from the crystal as relaxed in revTPSS", "program": "VASP 6.6.1", "run_in": "revTPSS", "as_run": ["VASP strained the relaxed crystal, in revTPSS."], "by_quantity": ["bulk modulus: revTPSS, Hill's mean"], "in_general": "The cell is strained slightly along each independent direction, its atoms are relaxed, and the elastic constants are read from the stresses, in the ground state's own method and magnetic order. The moduli are Hill's means for a dense polycrystal at 0 K. They say how a perfect crystal gives at first, and nothing of when it yields or breaks. Our DFT code, VASP or ABINIT gives the forces and stresses, and our own scripts fit the constants to them. Outside our DFT code they also relax the atoms, and they correct VASP's stress for its cutoff."}, "notes": ["VASP strained the relaxed crystal, in revTPSS."], "caution": "Some of these results are doubtful; see the notes after them.", "values": {"bulk_modulus_in_GPa": 119, "shear_modulus_in_GPa": 46, "Young's_modulus_in_GPa": 122}, "structure": {"cell": {"a": 7.073, "b": 4.343, "c": 7.423}, "sites": [["Ce", "4c", -0.0064, 0.25, 0.2105], ["Rh", "4c", 0.2162, 0.25, 0.5787], ["As", "4c", 0.2972, 0.25, 0.9098]], "relaxed_in": "revTPSS", "starting_structure": "a measured one from the Crystallography Open Database"}, "notes_on_the_results": {"notes": ["Elastic constants in GPa (atoms relaxed under strains of about 2%, x along a and y in the plane of a and b): C₁₁ = 109, C₁₂ = 77.9, C₁₃ = 101, C₂₂ = 232, C₂₃ = 141, C₃₃ = 231, C₄₄ = 56.9, C₅₅ = 51.5, C₆₆ = 50.4.", "A polycrystal, by Hill's mean: bulk modulus 119 GPa, shear modulus 46.1 GPa, Young's modulus 122 GPa, Poisson's ratio 0.33.", "A strain moves atoms by up to 0.09 Å, so a constant may depend on the strain's size."]}, "run_times": {"this_calculation": ["The learned potential PET-OMat, finite-difference Hessian to precondition DFT's relaxation, 7 runs (12 atoms): 9 to 12 s each on 4 vCPUs (AMD EPYC), summing to 71 s.", "VASP, revTPSS relaxation in a fixed cell for the elastic constants, 7 runs (12 atoms, 832 k-points): from 49 min (8 steps) to 6.2 h (10 steps) on 32 vCPUs, summing to 15 h.", "VASP, revTPSS single point for the elastic constants (12 atoms, 832 k-points): 21 min on 16 vCPUs (Intel Xeon).", "Together these used 501 vCPU-hours."]}}